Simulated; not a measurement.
{"formula": "BiSbOSe2", "space_group": "P4/nmm", "property": "band gap under pressure", "method": {"name": "r²SCAN+rVV10, from cells of slightly less and more volume with the shape and atoms relaxed, at 0 K", "program": "dft", "known_error": "In our tests of r²SCAN on nine mostly stiff crystals without moments, the gap's dE/d ln V was on average 1.0 eV from the measured one and its dE/dP 7 meV per GPa, though a soft crystal's error per GPa can be many times that."}, "notes": ["Its molecules, chains or layers are only weakly bound to one another, so the modulus, and any slope per GPa, is rough.", "The remaining notes are on the crystal's structure and ground state.", "The ground state's two gaps alone don't show whether spin–orbit coupling has inverted the bands.", "Without spin–orbit coupling, the gap in r²SCAN+rVV10 of a compound of Pb, Bi or Po can be far wider than the real one, as it is in PbTe and Bi₂Te₃."], "caution": "Some of these results are doubtful; see the notes after them.", "structure": {"origin_choice": 2, "cell": {"a": 3.995, "c": 14.318}, "sites": [["Bi", "2c", 0.25, 0.25, 0.0866], ["Sb", "2c", 0.25, 0.25, 0.6341], ["O", "2a", 0.75, 0.25, 0], ["Se", "2c", 0.25, 0.25, 0.3907], ["Se", "2c", 0.25, 0.25, 0.8115]], "relaxed_in": "r²SCAN+rVV10", "starting_structure": "a calculated one from the Alexandria database"}, "values": {"gap_slope_with_pressure_meV_per_GPa": null, "gap_slope_with_log_volume_eV": null, "least_direct_gap_slope_with_log_volume_eV": null, "hydrostatic_bulk_modulus_GPa": 56.9}, "ground_state": {"method": "r²SCAN+rVV10", "program": "dft", "energy_above_hull_meV_per_atom": 56, "band_gap_eV": 0.05, "band_gap_with_spin_orbit_eV": 0.07, "magnetic_order": "none"}, "notes_on_the_results": {"notes": ["With 1% less and more volume (steps of 0.01 in ln V), and the shape and atoms relaxed, the pressure changes by +0.60 and −0.54 GPa, which is a bulk modulus of 56.9 GPa. Each 1% of volume changes a by 0.18% and c by 0.65%.", "The r²SCAN+rVV10 gap falls under 0.05 eV, which counts as none, when squeezed, so no slope is given. From the squeezed cell to the stretched one, the conduction bands begin 0.045, 0.052 and 0.073 eV above the top of the valence bands.", "A small strain leads to a lower energy, so the structure may be unstable, and these results are for it with its symmetry kept.", "Spin–orbit coupling may invert the bands, and these values, which leave it out, could then be far off."]}, "run_times": {"this_property": ["r²SCAN+rVV10 relaxation in a fixed cell, 5 runs (10 atoms, 196 k-points): from 8 s (1 step) to 18 s (5 steps) on 16 vCPUs (AMD EPYC), summing to 65 s.", "r²SCAN+rVV10 single point with band energies, 3 runs (10 atoms, 128 k-points, bands at 82 k-points): 8 to 13 s each on 16 vCPUs (AMD EPYC), summing to 30 s.", "Together these used 25 vCPU-minutes."]}}